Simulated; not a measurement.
{"formula": "NaLi2YBi2", "space_group": "P-3m1", "property": "electric field gradients and quadrupole couplings", "method": {"name": "r²SCAN", "program": "dft", "known_error": "In our tests on 74 crystals, 83 quadrupole couplings of various elements lay typically 10% from the measured ones, and within 25% four times in five, though small ones can be far off."}, "notes": ["The gradients are for atoms at rest. Vzz is the tensor's principal value of largest size. A coupling is the size of eQVzz/h, for the isotope's tabulated quadrupole moment Q (Stone, IAEA, INDC(NDS)-0833, 2021, and for Bi arXiv:2503.19488). The gradients are calculated with harder PAW data than usual, which can change the gradients at elements other than Bi by about a tenth.", "Spin–orbit coupling is left out, which can move the gradients at and beside Bi. In our tests it moved some heavy elements' by next to nothing, and Bi's in Bi₂Se₃ by over half.", "The remaining notes are on the crystal's structure and ground state.", "Without spin–orbit coupling, the gap in r²SCAN of a compound of Pb, Bi or Po can be far wider than the real one, as it is in PbTe and Bi₂Te₃.", "With spin–orbit coupling a gap in r²SCAN is usually too narrow, so it needn't be nearer the real one than the gap without."], "structure": {"cell": {"a": 4.717, "c": 7.534}, "sites": [["Na", "1a", 0, 0, 0], ["Li", "2d", "1/3", "2/3", 0.1667], ["Y", "1b", 0, 0, 0.5], ["Bi", "2d", "1/3", "2/3", 0.7387]], "relaxed_in": "r²SCAN", "starting_structure": "a calculated one, made by putting other elements into a structure from the Materials Project or the Crystallography Open Database and relaxing it with the learned potential PET-OMat"}, "values": {"sites": {"Na": {"Vzz_1e21_V_per_m2": -0.19, "asymmetry": 0.0, "isotope": "23Na", "quadrupole_coupling_size_MHz": 0.477, "highest_NQR_line_MHz": 0.238}, "Li": {"Vzz_1e21_V_per_m2": 0.048, "asymmetry": 0.0, "isotope": "7Li", "quadrupole_coupling_size_MHz": 0.046, "highest_NQR_line_MHz": 0.023}, "Y": {"Vzz_1e21_V_per_m2": -0.89, "asymmetry": 0.0}, "Bi": {"Vzz_1e21_V_per_m2": 3.3, "asymmetry": 0.0, "Vzz_axis": "along c", "isotope": "209Bi", "quadrupole_coupling_size_MHz": 33.6, "highest_NQR_line_MHz": 5.61}}}, "ground_state": {"method": "r²SCAN", "program": "dft", "energy_above_hull_meV_per_atom": 0, "magnetic_order": "none"}, "notes_on_the_results": {"notes": ["By Löwdin's projections, Bi's p orbital along the axis of Vzz holds 1.49 electrons, and the two across it 1.49 each on average. These counts move charge from anions to cations, so they compare only between sites with like neighbours, and to about 0.03 electron. In our tests an imbalance of under 0.2 electron followed the gradient poorly.", "The remaining notes are on the crystal's structure and ground state.", "Spin–orbit coupling takes the ground state's density of states at the Fermi level from 0.00 to 0.07 per eV per atom."]}, "run_times": {"this_property": ["r²SCAN single point with electric field gradients (6 atoms, 320 k-points, 800 eV cutoff): 19 s on 4 vCPUs (Intel Xeon).", "r²SCAN single point (6 atoms, 320 k-points): 9 s on 4 vCPUs (Intel Xeon).", "Together these used 1.9 vCPU-minutes."]}}